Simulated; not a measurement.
{"formula": "Sr2CuTe2F2", "space_group": "P-4m2", "property": "magnetic ground state among collinear orders", "method": {"name": "r²SCAN", "program": "dft", "known_error": "On metals with no moment on V to Ni or in an f shell in our tests, it told rightly whether a magnet has a net moment or is an antiferromagnet in 4 of 7, gave moments to 7 of 18 that have no magnetic order, and made weak magnets' moments several times too large. Its competing phases and elements may have used any of our builds. Put on one zero, their energies agreed within 0.13 meV per atom in nine of ten, but about one magnetic run in fifty ended in another state."}, "notes": ["The values leave out spin–orbit coupling."], "values": {"magnetic_order": "none", "kind_of_order_is_decided_in_this_method": true, "net_moment_μB_per_formula_unit": 0.0}, "structure": {"cell": {"a": 4.166, "c": 9.352}, "sites": [["Sr", "2g", 0, 0.5, 0.3537], ["Cu", "1a", 0, 0, 0], ["Te", "2g", 0, 0.5, 0.8392], ["F", "1c", 0.5, 0.5, 0.5], ["F", "1d", 0, 0, 0.5]], "relaxed_in": "r²SCAN", "starting_structure": "a calculated one from the Open Quantum Materials Database"}, "ground_state": {"method": "r²SCAN", "program": "dft", "energy_above_hull_meV_per_atom": 55}, "notes_on_the_results": {"notes": ["No lower state came from starting with parallel or opposed spins."]}}